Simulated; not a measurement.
{"material": "amorphous Ga₀.₆Al₀.₄O₁.₅ on monolayer MoTe₂", "family": "amorphous insulators on monolayer channels", "design": {"channel": "MoTe2", "host": "Ga", "guest": "Al", "share": 0.4, "nitrogen": 0}, "what": "one cell of amorphous Ga₀.₆Al₀.₄O₁.₅", "formula": "Al20Ga30O75", "method": "Quenched from the melt with the learned potential PET-MAD, which also gave the vibrations, and relaxed with its cell in r²SCAN (our DFT code). The gap with vibrations is from one snapshot, so its difference from the gap at rest is noisy. A gap is at Γ. It passes over one filled level for every 20 anions, and up to as many empty ones that are spread over fewer than ten atoms. The optical permittivity is from r²SCAN in VASP.", "check_against_measurements": {"summary": "This method failed its check, against 20 barriers for holes by photoemission on MoS₂ and WS₂ of one or more layers. A change of insulator was 1.31 eV off (root mean square), where 0.5 was allowed and predicting no change gives 1.28. The values were 1.0 eV off, and the worst, one each of TiO₂ and ZnO, 2.5 eV. Three changes of channel on silica were 0.95 eV off, against 0.57. Six conduction edges by internal photoemission were from 0.4 eV too low to 1.4 eV too high. These figures are from before hydrogen was tethered to the anions in the melt. The channel's gap, which the barrier for electrons subtracts, is unchecked, as are the density, the permittivity and the bonds.", "properties": {}}, "caveats": ["By our own rule, a cell is partly crystallised if its cations' strongest Bragg peak is over half a perfect crystal's. Glassy ones have 0.15 to 0.4 of it, and some lie between.", "The hybrid's gaps of these glasses can miss those of real films by about 2 eV either way. Silica's is 9.9 eV against a measured 8.9 (Afanas'ev and Stesmans, 2000)."], "quench_ps": 14.4, "partly_crystallised": false, "density_g_cm3": 4.156, "optical_permittivity_zz": 3.026, "gap_ev": {"r2scan": 3.304, "hse06": 4.459, "dielectric_dependent_pbe0": 6.019, "dielectric_dependent_pbe0_with_vibrations": 5.778}, "cations": {"Al": {"anions_around": 4.4, "median_bond_angstrom": 1.791}, "Ga": {"anions_around": 4.433, "median_bond_angstrom": 1.891}}, "largest_force_left_ev_angstrom": 0.032, "structure_from_learned_potential": {"lattice_angstrom": [[11.555, 0.0, 0.0], [0.0, 11.555, 0.0], [0.0, 0.0, 11.555]], "sites_fractional": [["Ga", 0.1306, 0.8226, 0.7678], ["O", 0.8554, 0.5461, 0.8747], ["O", 0.372, 0.2851, 0.2602], ["O", 0.0196, 0.011, 0.9913], ["O", 0.0602, 0.8529, 0.6218], ["O", 0.0249, 0.4558, 0.0452], ["O", 0.4017, 0.2452, 0.9695], ["Ga", 0.7835, 0.6571, 0.4543], ["O", 0.6205, 0.658, 0.4197], ["O", 0.7636, 0.386, 0.9934], ["O", 0.3484, 0.1974, 0.4753], ["O", 0.5367, 0.1039, 0.1278], ["O", 0.1622, 0.9329, 0.3924], ["O", 0.0608, 0.2089, 0.104], ["Ga", 0.6211, 0.0735, 0.7876], ["O", 0.7766, 0.7989, 0.3456], ["Ga", 0.6981, 0.5166, 0.8577], ["Al", 0.1667, 0.9512, 0.9681], ["Ga", 0.9237, 0.6896, 0.9114], ["Ga", 0.0275, 0.4482, 0.2096], ["O", 0.9734, 0.6021, 0.2539], ["Ga", 0.4653, 0.8589, 0.5525], ["Ga", 0.1632, 0.5716, 0.046], ["Al", 0.3731, 0.1128, 0.8959], ["Ga", 0.6198, 0.7945, 0.3302], ["Ga", 0.454, 0.2383, 0.1335], ["Al", 0.9486, 0.7166, 0.1556], ["O", 0.5458, 0.7701, 0.6486], ["O", 0.971, 0.326, 0.5992], ["Al", 0.0431, 0.6, 0.3914], ["Al", 0.758, 0.9171, 0.8814], ["Al", 0.6687, 0.4542, 0.0933], ["O", 0.6936, 0.2526, 0.2605], ["O", 0.117, 0.2227, 0.3645], ["Ga", 0.2609, 0.1822, 0.3351], ["Ga", 0.7696, 0.2215, 0.9443], ["Al", 0.1204, 0.5631, 0.7741], ["O", 0.1699, 0.9248, 0.1304], ["O", 0.3295, 0.136, 0.7473], ["O", 0.947, 0.0657, 0.2661], ["Ga", 0.3191, 0.4303, 0.6069], ["O", 0.9225, 0.9359, 0.4694], ["Al", 0.8614, 0.9357, 0.3256], ["O", 0.1863, 0.5498, 0.6335], ["Ga", 0.6838, 0.1158, 0.1743], ["O", 0.0401, 0.6844, 0.0369], ["Al", 0.2997, 0.7034, 0.9084], ["O", 0.9521, 0.6815, 0.4749], ["O", 0.4184, 0.01, 0.5627], ["O", 0.1175, 0.1044, 0.5926], ["Ga", 0.3235, 0.9496, 0.1577], ["Al", 0.5035, 0.654, 0.743], ["O", 0.9154, 0.2679, 0.8956], ["Al", 0.9312, 0.8073, 0.557], ["Al", 0.4094, 0.717, 0.1627], ["O", 0.6208, 0.2363, 0.8696], ["O", 0.9036, 0.3528, 0.2496], ["O", 0.6364, 0.5761, 0.0053], ["O", 0.1898, 0.328, 0.6209], ["Ga", 0.0763, 0.9804, 0.5121], ["O", 0.6543, 0.858, 0.9816], ["O", 0.3128, 0.654, 0.0605], ["Al", 0.5204, 0.3336, 0.9354], ["Ga", 0.759, 0.3867, 0.3351], ["O", 0.7903, 0.7566, 0.5897], ["O", 0.5715, 0.1658, 0.6694], ["O", 0.5508, 0.1638, 0.4198], ["O", 0.6541, 0.6399, 0.7672], ["Ga", 0.2437, 0.8035, 0.3788], ["Al", 0.6968, 0.1666, 0.3896], ["O", 0.7299, 0.0327, 0.313], ["O", 0.5758, 0.4053, 0.4052], ["O", 0.7216, 0.3862, 0.6934], ["O", 0.035, 0.6886, 0.788], ["O", 0.4434, 0.3256, 0.6369], ["Ga", 0.0931, 0.3218, 0.4847], ["O", 0.3436, 0.8162, 0.26], ["O", 0.6727, 0.9211, 0.7509], ["Al", 0.9321, 0.4221, 0.9284], ["O", 0.7821, 0.265, 0.4622], ["Ga", 0.9302, 0.2071, 0.1924], ["O", 0.5727, 0.7345, 0.1875], ["O", 0.2729, 0.7512, 0.7428], ["Ga", 0.5583, 0.542, 0.3295], ["O", 0.5438, 0.3667, 0.0816], ["O", 0.2865, 0.0446, 0.9962], ["O", 0.7603, 0.0687, 0.8786], ["Ga", 0.8203, 0.374, 0.5726], ["O", 0.5493, 0.4367, 0.8281], ["Ga", 0.6748, 0.7195, 0.0637], ["O", 0.4916, 0.017, 0.8702], ["O", 0.8057, 0.493, 0.4574], ["Al", 0.418, 0.1617, 0.6188], ["O", 0.3464, 0.0551, 0.2807], ["O", 0.4526, 0.7281, 0.8715], ["Ga", 0.4514, 0.0424, 0.4039], ["O", 0.4183, 0.5868, 0.2647], ["O", 0.0399, 0.4378, 0.8058], ["O", 0.1112, 0.2053, 0.8157], ["O", 0.1942, 0.81, 0.9281], ["O", 0.9475, 0.8573, 0.2146], ["O", 0.4104, 0.5664, 0.6597], ["O", 0.8296, 0.7124, 0.0624], ["O", 0.1506, 0.9778, 0.8082], ["Ga", 0.2766, 0.5246, 0.3187], ["Al", 0.1797, 0.0996, 0.7275], ["O", 0.6909, 0.5013, 0.2344], ["Ga", 0.4502, 0.3121, 0.4104], ["Al", 0.0684, 0.3182, 0.7195], ["O", 0.8349, 0.7996, 0.8314], ["Al", 0.5846, 0.3217, 0.7138], ["O", 0.0738, 0.4527, 0.3946], ["O", 0.1865, 0.4888, 0.1901], ["O", 0.531, 0.8992, 0.4072], ["Ga", 0.2906, 0.6675, 0.6135], ["O", 0.2202, 0.5676, 0.8894], ["O", 0.4204, 0.856, 0.0698], ["Ga", 0.0295, 0.9854, 0.1562], ["Ga", 0.4994, 0.8722, 0.9367], ["Al", 0.6999, 0.7762, 0.7076], ["O", 0.3395, 0.7707, 0.5063], ["O", 0.1866, 0.6529, 0.3788], ["Ga", 0.0322, 0.1704, 0.954], ["O", 0.81, 0.1517, 0.0867], ["O", 0.3333, 0.4369, 0.4424]]}, "structure_after_r2scan": {"lattice_angstrom": [[11.678, 0.113, -0.232], [0.113, 11.477, 0.186], [-0.232, 0.186, 11.43]], "sites_fractional": [["Ga", 0.1296, 0.8222, 0.7698], ["O", 0.8643, 0.5408, 0.8911], ["O", 0.3649, 0.287, 0.2534], ["O", 0.0153, 0.0048, 0.9868], ["O", 0.0637, 0.8523, 0.6182], ["O", 0.0422, 0.4507, 0.0511], ["O", 0.3953, 0.2501, 0.957], ["Ga", 0.7908, 0.6547, 0.4581], ["O", 0.6296, 0.6576, 0.4277], ["O", 0.7295, 0.3823, 0.9928], ["O", 0.3486, 0.1981, 0.4726], ["O", 0.5334, 0.1133, 0.1201], ["O", 0.1551, 0.9366, 0.3834], ["O", 0.0599, 0.1935, 0.102], ["Ga", 0.6128, 0.069, 0.7817], ["O", 0.7787, 0.7998, 0.3425], ["Ga", 0.7059, 0.5165, 0.883], ["Al", 0.1642, 0.9494, 0.9675], ["Ga", 0.9274, 0.6892, 0.9141], ["Ga", 0.0378, 0.4493, 0.2192], ["O", 0.9781, 0.6024, 0.2578], ["Ga", 0.4691, 0.8543, 0.5576], ["Ga", 0.1714, 0.5743, 0.0515], ["Al", 0.3713, 0.1124, 0.8941], ["Ga", 0.6229, 0.7964, 0.3353], ["Ga", 0.4433, 0.2445, 0.1255], ["Al", 0.9538, 0.719, 0.1573], ["O", 0.5485, 0.7553, 0.6532], ["O", 0.9702, 0.3227, 0.597], ["Al", 0.0486, 0.599, 0.3992], ["Al", 0.7572, 0.9178, 0.882], ["Al", 0.65, 0.4493, 0.1037], ["O", 0.6899, 0.2645, 0.249], ["O", 0.1172, 0.2256, 0.3529], ["Ga", 0.2599, 0.1821, 0.3285], ["Ga", 0.7608, 0.2289, 0.9356], ["Al", 0.1277, 0.5683, 0.7731], ["O", 0.1716, 0.9242, 0.1304], ["O", 0.3206, 0.1298, 0.7434], ["O", 0.9464, 0.0654, 0.2657], ["Ga", 0.3163, 0.4308, 0.6083], ["O", 0.9195, 0.9359, 0.4678], ["Al", 0.8599, 0.9371, 0.3207], ["O", 0.1874, 0.5534, 0.6325], ["Ga", 0.6806, 0.1248, 0.1657], ["O", 0.0439, 0.6856, 0.0407], ["Al", 0.3057, 0.701, 0.9101], ["O", 0.9558, 0.6786, 0.4806], ["O", 0.4207, 0.0075, 0.5632], ["O", 0.1128, 0.1079, 0.581], ["Ga", 0.3258, 0.9522, 0.1517], ["Al", 0.5147, 0.6272, 0.7543], ["O", 0.9099, 0.2782, 0.9022], ["Al", 0.9322, 0.8058, 0.5595], ["Al", 0.4154, 0.7197, 0.1666], ["O", 0.605, 0.2451, 0.8599], ["O", 0.9088, 0.3543, 0.24], ["O", 0.6369, 0.5811, 0.0176], ["O", 0.189, 0.3267, 0.6214], ["Ga", 0.0724, 0.9804, 0.504], ["O", 0.656, 0.858, 0.982], ["O", 0.3201, 0.6522, 0.0658], ["Al", 0.5089, 0.347, 0.926], ["Ga", 0.7778, 0.3863, 0.3289], ["O", 0.7945, 0.7547, 0.5936], ["O", 0.5671, 0.1624, 0.6582], ["O", 0.5488, 0.165, 0.4044], ["O", 0.6678, 0.6357, 0.778], ["Ga", 0.244, 0.8097, 0.3746], ["Al", 0.6926, 0.1721, 0.3803], ["O", 0.7296, 0.0383, 0.3064], ["O", 0.5687, 0.4011, 0.424], ["O", 0.7185, 0.3705, 0.6868], ["O", 0.0344, 0.6885, 0.789], ["O", 0.4332, 0.3213, 0.6524], ["Ga", 0.0926, 0.3085, 0.4836], ["O", 0.3465, 0.8175, 0.2606], ["O", 0.6681, 0.9179, 0.749], ["Al", 0.9592, 0.4237, 0.926], ["O", 0.7885, 0.2601, 0.453], ["Ga", 0.9312, 0.2071, 0.1866], ["O", 0.576, 0.7378, 0.1923], ["O", 0.2684, 0.7467, 0.7467], ["Ga", 0.5646, 0.5394, 0.3458], ["O", 0.5198, 0.3796, 0.0768], ["O", 0.2842, 0.0448, 0.9941], ["O", 0.7522, 0.0733, 0.8739], ["Ga", 0.8168, 0.3644, 0.5712], ["O", 0.5449, 0.459, 0.8235], ["Ga", 0.6805, 0.7208, 0.075], ["O", 0.4885, 0.0149, 0.8679], ["O", 0.8104, 0.4891, 0.457], ["Al", 0.4109, 0.1594, 0.6198], ["O", 0.3458, 0.0545, 0.2784], ["O", 0.4565, 0.7188, 0.8725], ["Ga", 0.4551, 0.0412, 0.4043], ["O", 0.4258, 0.592, 0.2757], ["O", 0.05, 0.4408, 0.8031], ["O", 0.1013, 0.2027, 0.8114], ["O", 0.1991, 0.8085, 0.9308], ["O", 0.9494, 0.8591, 0.2146], ["O", 0.4097, 0.5642, 0.6576], ["O", 0.8329, 0.7126, 0.065], ["O", 0.1425, 0.9782, 0.8056], ["Ga", 0.2854, 0.5361, 0.3237], ["Al", 0.172, 0.1003, 0.7222], ["O", 0.6854, 0.4993, 0.2425], ["Ga", 0.4452, 0.3126, 0.4044], ["Al", 0.0708, 0.3234, 0.7153], ["O", 0.8379, 0.803, 0.8334], ["Al", 0.5816, 0.3175, 0.7085], ["O", 0.0711, 0.4485, 0.398], ["O", 0.1931, 0.4953, 0.1998], ["O", 0.5359, 0.8978, 0.4137], ["Ga", 0.2932, 0.6708, 0.6153], ["O", 0.2246, 0.5658, 0.8948], ["O", 0.422, 0.8564, 0.0668], ["Ga", 0.034, 0.9874, 0.1599], ["Ga", 0.501, 0.8649, 0.9337], ["Al", 0.7008, 0.7714, 0.7088], ["O", 0.3377, 0.7789, 0.5092], ["O", 0.1884, 0.6568, 0.3837], ["Ga", 0.0242, 0.164, 0.9486], ["O", 0.8064, 0.1563, 0.0818], ["O", 0.3302, 0.4347, 0.4444]]}, "run_times": ["r²SCAN and HSE06 on the channel in our DFT code, 2 runs (3 to 12 atoms): 17 to 235 s each on 16 vCPUs (AMD EPYC, Intel Xeon).", "melt, quench and vibrations of the glass with PET-MAD, 6 runs (125 atoms): 1,431 to 3,516 s each on 4 vCPUs (AMD EPYC, Intel Xeon).", "r²SCAN relaxation of the glass in our DFT code, 6 runs (125 atoms): 185 to 654 s each on 16 vCPUs (AMD EPYC, Intel Xeon).", "levels of the glass in our DFT code, once with HSE06 and twice with dielectric-dependent PBE0, 6 runs (125 atoms): 289 to 630 s each on 16 vCPUs (AMD EPYC, Intel Xeon).", "melt and quench of the film with PET-MAD, 16 runs (182 atoms): 1,512 to 4,133 s each on 4 vCPUs (AMD EPYC, Intel Xeon).", "relaxation of the sheet on the film with PET-MAD and D3, 16 runs (218 atoms): 268 to 1,009 s each on 4 vCPUs (AMD EPYC, Intel Xeon).", "r²SCAN+rVV10 relaxation of the stack in our DFT code, 16 runs (218 atoms): 98 to 189 s each on 16 vCPUs (AMD EPYC, Intel Xeon)."]}